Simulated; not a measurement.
{"formula": "TbPtSb", "space_group": "F-43m", "property": "Pockels effect", "method": {"name": "r²SCAN perturbation theory for χ⁽²⁾, the Raman tensors, the Born charges and the vibrations at Γ, in a clamped cell at 0 K and at low optical frequency", "program": "Our DFT code, with our own scripts for combining those by Veithen, Gonze and Ghosez's formula", "known_error": "The error of these figures isn't known, since our tests against measurement counted no such run."}, "notes": ["A direction in square brackets is a lattice vector's.", "If spin–orbit coupling, which this response leaves out, makes the real gap narrower than r²SCAN's is without it, the electrons' response is probably larger, and if it closes or inverts the gap these values don't hold.", "The remaining notes are on the crystal's structure and ground state.", "Tb is calculated as trivalent, with its 4f electrons held in the core, so their moment and levels are left out. Its PAW file is pslibrary's, regenerated with an added f projector that was set by agreement with VASP.", "The ground state's band edges weren't searched for again with spin–orbit coupling, so its gap with that may be too wide. The ground state's two gaps alone don't show whether spin–orbit coupling has inverted the bands.", "With spin–orbit coupling a gap in r²SCAN is usually too narrow, unless the bands are inverted, so it needn't be nearer the real one than the gap without.", "The ground state's values with spin–orbit coupling are our DFT code's without it, plus the changes that VASP finds in r²SCAN, since our DFT code can't add it with our PAW files that hold 4f electrons in the core."], "caution": "Some of these results are doubtful; see the notes after them.", "values": {"largest_r_pm_per_V": null, "largest_n3r_pm_per_V": null, "largest_n3r_over_the_permittivity_along_the_field_pm_per_V": null}, "structure": {"cell": {"a": 6.59}, "sites": [["Tb", "4a", 0, 0, 0], ["Pt", "4c", 0.25, 0.25, 0.25], ["Sb", "4b", 0.5, 0.5, 0.5]], "relaxed_in": "r²SCAN", "starting_structure": "a calculated one from the Materials Project"}, "ground_state": {"method": "r²SCAN", "program": "our DFT code", "energy_above_hull_meV_per_atom": 0, "magnetic_order_without_4f_moments": "none"}, "notes_on_the_results": {"notes": ["This run failed a check, so its figures are only in these notes, as calculated, and aren't given as values. In r²SCAN the least direct gap is only 0.47 eV, under our limit of 0.7 eV, below which a response of third order depends strongly on the gap, and may not be converged.", "The electrons' response keeps r²SCAN's own gap, which is about 0.5 eV on its k-mesh, though a mesh can miss the band edges. The cell is clamped, as above its acoustic resonances, so the part that a piezoelectric strain adds is left out.", "r in pm/V, with its electrons' and its ions' parts in brackets, and x, y and z along a, b and c: r₄₁ = +13.2 (+14.1, −0.95), and symmetry gives the rest.", "The largest coefficient for any polarisation of the light and direction of the field is 15.2 pm/V, for light polarised along [111] and a field along [111]. The clamped permittivity along that field is 19.3.", "Of that coefficient, taken as positive, the electrons give +16.3 pm/V and the ions −1.09. The ions' largest parts come from the vibrations at 123 cm⁻¹ (−1.51 pm/V, with its kinetic energy 54% on Pt and 39% on Sb) and 153 cm⁻¹ (+0.42 pm/V, with 59% on Tb and 36% on Sb).", "The electrons' refractive index n at low frequency is 4.226. A field E changes the refractive index n by −n³rE/2.", "The product n³r reaches 1148 pm/V, for about the same light and field as r.", "The ratio of n³r to the clamped permittivity along the field reaches 59.5 pm/V, for about the same light and field as r.", "The remaining notes are on the crystal's structure and ground state.", "Without spin–orbit coupling, a narrow gap in r²SCAN of a compound of Sb, Te, Hg or Tl can be too wide as well as too narrow."]}, "run_times": {"this_property": ["Our DFT code, r²SCAN DFPT Raman tensors and χ⁽²⁾ with their ground state (3 atoms, 5×5×5 k-mesh, 8×8×8 non-uniform k-mesh for the field's response in a reduced basis): 2.0 min on 16 vCPUs (AMD EPYC).", "Our DFT code, r²SCAN DFPT Γ-point phonons, permittivity and Born charges with their ground state (3 atoms, 8×8×8 k-mesh, 10×10×10 non-uniform k-mesh for the field's response in a reduced basis): 2.0 min on 4 vCPUs (AMD EPYC).", "Together these used 40 vCPU-minutes."]}}